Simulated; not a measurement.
{"formula": "PdPt3Ga", "space_group": "Cmcm", "property": "plasma frequency and Fermi velocity", "method": {"name": "r²SCAN", "program": "The DFT code and BoltzTraP2 26.3.1", "known_error": "In our tests on 28 metals, its plasma frequencies missed the measured ones by 13% in the median and were mostly too high, most of all in the magnets Fe and FeSn, at 1.7 and 2.6 times the measured."}, "notes": ["BoltzTraP2 interpolated the bands from 4416 irreducible k-points. The sums over the Fermi surface are at 300 K, without spin–orbit coupling. The plasma frequency is Drude's, unscreened. All electrons are taken to have one mean free path λ, which isn't calculated. Correlations that make electrons heavier are left out."], "structure": {"cell": {"a": 4.012, "b": 19.141, "c": 3.888}, "sites": [["Pd", "4c", 0, 0.1516, 0.25], ["Pt", "4c", 0, 0.5545, 0.25], ["Pt", "4c", 0, 0.7477, 0.25], ["Pt", "4c", 0, 0.9492, 0.25], ["Ga", "4c", 0, 0.3512, 0.25]], "relaxed_in": "r²SCAN", "starting_structure": "a calculated one from the Alexandria database"}, "values": {"plasma_frequency_eV": 3.97, "rms_fermi_velocity_1e5_m_per_s": 3.52, "resistivity_times_mean_free_path_1e-16_ohm_m2": 13.1, "lowest_plasma_frequency_eV": 3.32, "highest_plasma_frequency_eV": 4.41, "resistivity_times_mean_free_path_along_best_axis_1e-16_ohm_m2": 11.1, "resistivity_times_mean_free_path_along_worst_axis_1e-16_ohm_m2": 19.1}, "ground_state": {"method": "r²SCAN", "program": "dft", "energy_above_hull_meV_per_atom": 38, "magnetic_order": "none"}, "notes_on_the_results": {"notes": ["The plasma frequency is 4.41 eV along a, 4.08 along c and 3.32 along b, with a root mean square of 3.97. On their own k-mesh, these sums have 0.73 states per eV and atom at the Fermi level.", "The resistivity times λ is 11.1 × 10⁻¹⁶ Ω m² along a, 11.5 along c and 19.1 along b, with a harmonic mean of 13.1."]}, "run_times": {"this_property": ["r²SCAN single point with band energies (10 atoms, 280 k-points, bands at 96 k-points): 18 s on 4 vCPUs (AMD EPYC).", "r²SCAN single point with band energies, 13 runs (10 atoms, 280 k-points): from 10 s (bands at 258 k-points) to 36 s (bands at 883 k-points) on 16 vCPUs, summing to 4.6 min.", "BoltzTraP2, band interpolation and Boltzmann transport, 4 runs (10 atoms, 9 bands): from 5 s (96 irreducible k-points) to 19 s (1,629 irreducible k-points) on 4 vCPUs (Intel Xeon), summing to 41 s.", "BoltzTraP2, band interpolation and Boltzmann transport (10 atoms, 9 bands, 4,416 irreducible k-points): 60 s on 32 vCPUs (Intel Xeon).", "Together these used 1.8 vCPU-hours."]}}